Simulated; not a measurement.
{"formula": "TiB2", "space_group": "P6/mmm", "property": "barrier to an atom's migration", "of": {"atom": "B", "mechanism": "vacancy", "path": "the easiest"}, "method": {"name": "r²SCAN in a supercell, on paths from nudged elastic bands in the learned potential PET-MAD", "program": "The DFT code, with UPET 0.3.1 and ASE 3.30 for the paths"}, "notes": ["The barrier is the least energy, above the lowest form of one isolated vacancy, at which the hops that were found join into an endless path. The energy to make the vacancy, its binding to other defects, and zero-point motion are left out.", "The supercell has 81 atoms and repeats every 9.1 Å, with the crystal's lattice held. The vacancy is neutral, since the crystal is a metal.", "The potential's own values and the size corrections come from structures that the learned potential PET-MAD relaxed and DFT didn't. The potential was trained on r²SCAN.", "Each energy has its own size correction, for the strain between the defect and its periodic copies, which the potential finds in a cell of 243 atoms.", "Fixed settings of the search for hops, unless a run says otherwise: BFGS relaxes the defect's forms to 0.015 eV/Å or for 150 steps, whichever comes first. A band starts with 5 to 9 images between its ends, and has springs of 1 eV/Å² and the improved tangent. FIRE moves it to 0.3 eV/Å or for 25 steps, and then, with its top image climbing and looser limits for the others, to 0.04 eV/Å or for 80 steps. A band that passes a resting place is split there. A top image that hasn't settled is then moved on its own, by BFGS. A hop is given up if its ends relax to other places, if over 0.12 eV/Å is left on its top image, or if an atom jumps over 2.2 Å between images. In a larger cell BFGS relaxes each form and saddle to 0.01 eV/Å or for 110 steps, with a saddle kept from moving along its band. Any band still running 120 minutes into the search is stopped, and so is any relaxation at 180 minutes.", "Fixed settings of DFT's correction of a hop: it takes up to 10 quasi-Newton steps, which start from the potential's force constants and move no atom over 0.2 Å. They end once the next is predicted to change the energy by under 0.02 eV, or 0.06 after the last that is allowed, and that change is added. A saddle whose first forces reach 0.15 eV/Å (rms) is also tested by a step off it."], "caution": "Some of these results are doubtful; see the notes after them.", "structure": {"cell": {"a": 3.025, "c": 3.222}, "sites": [["Ti", "1a", 0, 0, 0], ["B", "2d", "1/3", "2/3", 0.5]], "relaxed_in": "r²SCAN", "starting_structure": "a measured one from the Crystallography Open Database"}, "values": {"barrier_eV": 1.63, "path_crosses_the_crystal": "in the ab plane", "hops_calculated_in_DFT": [{"between": "two B sites", "length_Å": 1.75, "direction": "along ⟨1 −1 0⟩", "saddle_above_the_lowest_form_eV": 1.63}], "neighbours_of_the_moving_atom": {"at_the_limiting_saddle": "4 Ti at 2.24 Å and 4 B at 2.28 Å", "nearest_other_atom_there": "Ti at 3.06 Å", "nearest_Ti_there_had_they_not_moved": "2.21 Å", "nearest_Ti_when_it_is_on_its_lattice_site": "6 at 2.38 Å"}, "size_correction_in_the_barrier_eV": 0.01, "by_the_learned_potential_alone": {"barrier_eV": 1.86, "energies_along_the_limiting_hop_without_size_correction_eV": [0.0, 0.45, 1.4, 1.85, 1.4, 0.45, 0.0], "limiting_hop_bows_by_Å": 0.0}}, "ground_state": {"method": "r²SCAN", "program": "dft", "energy_above_hull_meV_per_atom": 0, "magnetic_order": "none"}, "notes_on_the_results": {"notes": ["On the potential's vacancy and saddle, r²SCAN found forces of 0.09 eV/Å (rms). Relaxing them in r²SCAN moved atoms by up to 0.02 Å. That took 1 step for the vacancy and 1 step for the saddle.", "No barrier is given for all three directions, since the search in the learned potential found no path in all three directions among the hops of up to 6.3 Å that it screened. It dropped 4 of those, for lying over about 5 eV halfway or for sliding to another resting place. Longer hops weren't tried.", "In the supercell the potential has 1.85 eV for the saddle that limits its own easiest path, and on the same structures, with no atom moved, a second potential, PET-OMat, has 1.65 eV.", "The search follows a limited number of forms and hops, and can miss a lower path. Of 5 candidate hops, 1 was followed to a saddle."]}, "run_times": {"this_property": ["The learned potential PET-MAD, relaxations and nudged elastic bands for a vacancy's hops (80 atoms, at least 1 path, minima and saddles relaxed again with 242 atoms): 1.7 min on 16 vCPUs (AMD EPYC).", "The learned potential PET-MAD, finite-difference Hessian to precondition DFT's steps, 2 runs (80 atoms): 1.7 to 1.8 min each on 4 vCPUs (AMD EPYC).", "r²SCAN single point, 4 runs (80 atoms, 5×5×5 k-mesh): 35 to 71 s each on 16 vCPUs, summing to 3.9 min.", "Together these used 1.7 vCPU-hours."]}}